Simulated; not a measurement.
{"formula": "PaUAs4", "space_group": "P4mm", "property": "magnetic ground state among collinear orders", "method": {"name": "r²SCAN", "program": "dft", "known_error": "On compounds of Ce, Yb and the actinides in our tests, it told rightly whether a magnet has a net moment or is an antiferromagnet in 29 of 41, and gave moments to 30 of 43 that have no magnetic order. Its competing phases and elements may have used any of our builds. Put on one zero, their energies agreed within 0.13 meV per atom in nine of ten, but about one magnetic run in fifty ended in another state."}, "notes": ["The moments are spins alone, and a site's is that within a sphere whose radius is about 0.4 of its atom's shortest bond.", "A label such as As1 counts that element's sites, in the structure's order.", "The values with spin–orbit coupling rest on a further run, with no atom moved and the spins started along c. All the others leave it out. A small change in an actinide's spin doesn't show that the coupling matters little.", "Few compounds of Pa have been made, so a missing competing phase is likelier than usual.", "A partly filled 5f shell has several states in r²SCAN, and a calculation can end in one that is up to 0.1 eV per atom above the lowest, with another gap and another ranking of the magnetic orders. In our tests, r²SCAN's volumes for metals with moments on uranium ran from 4% too small to 7% too large.", "The moments on uranium are the spins alone, without the orbital moment, which opposes the spin and is usually as large or larger. The real moments on uranium, and their order, may be quite different, and in many such metals they vanish.", "DFT can miss strong correlation in the 5f bands of protactinium and uranium, so the real states at the Fermi level may be quite different.", "r²SCAN can give a metal moments that are too large, or that the real one lacks, and can choose the wrong order."], "caution": "Some of these results are doubtful; see the notes after them.", "values": {"magnetic_order": "antiferromagnetic", "kind_of_order_is_decided_in_this_method": false, "net_moment_μB_per_formula_unit": 0.0, "site_moments_μB": {"U": [1.92, -1.92], "As1": [0.08, -0.08]}, "with_spin_orbit": {"sizes_of_spin_moments_μB": {"U": 1.73}}, "without_it_on_the_same_k_points": {"sizes_of_spin_moments_μB": {"U": 1.92}}, "list_of_orders": [{"order": "the ground state's order (spins opposed in none of the U–U pairs at 3.99 Å and all at 8.28 Å)", "energy_meV_per_magnetic_atom": -3.1}, {"order": "parallel spins", "energy_meV_per_magnetic_atom": 0}, {"order": "spins opposed in half of the U–U pairs at 3.99 Å and all at 8.28 Å", "energy_meV_per_magnetic_atom": 1.6}, {"order": "spins opposed in half of the U–U pairs at 3.99 Å and none at 8.28 Å", "energy_meV_per_magnetic_atom": 3.1}, {"order": "spins opposed in all of the U–U pairs at 3.99 Å and all at 8.28 Å", "energy_meV_per_magnetic_atom": 13.3}]}, "structure": {"cell": {"a": 3.996, "c": 8.258}, "sites": [["Pa", "1a", 0, 0, 0], ["U", "1b", 0.5, 0.5, 0.4397], ["As", "1a", 0, 0, 0.3544], ["As", "1b", 0.5, 0.5, 0.0783], ["As", "2c", 0.5, 0, 0.723]], "relaxed_in": "r²SCAN", "starting_structure": "a guess, made by putting other elements into another crystal's structure, and relaxing or resizing it with learned potentials"}, "ground_state": {"method": "r²SCAN", "program": "dft", "energy_above_hull_meV_per_atom": 0}, "notes_on_the_results": {"notes": ["By their coarse meshes of k-points, the list's energies can be several meV off.", "The magnetic order is undecided, since the lowest states are too close to rank with confidence. One of them has a net moment of 1.9 μB per formula unit, and the values are for another. Spins are parallel out to 7.99 Å, and opposed in all of the U–U pairs at 8.26 Å and in none at 8.94 Å. The spins form alternating (001) layers, 8.3 Å apart.", "This is the lowest state found from eight collinear starts. The list's distances and energies, per U, are from rougher runs with fewer k-points, on the structure relaxed from parallel spins. With the two compared states relaxed and with the full k-points, this state lies 2.9 meV per U below parallel spins. The list leaves out further states, from +7.8 up."]}}